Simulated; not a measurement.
{"formula": "Na2U3S8", "space_group": "C2/m", "property": "magnetic ground state among collinear orders", "method": {"name": "r²SCAN+rVV10", "program": "dft", "known_error": "On compounds of Ce, Yb and the actinides in our tests, it told rightly whether a magnet has a net moment or is an antiferromagnet in 29 of 41, and gave moments to 30 of 43 that have no magnetic order. Its competing phases and elements may have used any of our builds. Put on one zero, their energies agreed within 0.13 meV per atom in nine of ten, but about one magnetic run in fifty ended in another state."}, "notes": ["The moments are spins alone, and a site's is that within a sphere whose radius is about 0.4 of its atom's shortest bond.", "A label such as U1 counts that element's sites, in the structure's order.", "The values with spin–orbit coupling rest on a further run, with no atom moved and the spins started along c. All the others leave it out. A small change in an actinide's spin doesn't show that the coupling matters little.", "A partly filled 5f shell has several states in r²SCAN, and a calculation can end in one that is up to 0.1 eV per atom above the lowest, with another gap and another ranking of the magnetic orders.", "The moments on uranium are the spins alone, without the orbital moment, which opposes the spin and is usually as large or larger. The real moments on uranium, and their order, may be quite different, or they may vanish.", "r²SCAN puts the filled 5f levels of uranium too high and the empty ones too low, so the real gap may be much wider than r²SCAN's.", "With spin–orbit coupling a gap in r²SCAN+rVV10 is usually too narrow, so it needn't be nearer the real one than the gap without."], "caution": "Some of these results are doubtful; see the notes after them.", "structure": {"cell": {"a": 13.481, "b": 8.045, "c": 6.85, "beta": 108.14}, "sites": [["Na", "4i", 0.2773, 0, 0.8606], ["U", "2a", 0, 0, 0], ["U", "4h", 0, 0.2591, 0.5], ["S", "4i", 0.1076, 0, 0.3991], ["S", "4i", 0.386, 0, 0.5614], ["S", "8j", 0.11, 0.2273, 0.8923]], "relaxed_in": "r²SCAN+rVV10", "starting_structure": "a calculated one from the Alexandria database"}, "values": {"magnetic_order": "ferrimagnetic", "kind_of_order_is_decided_in_this_method": true, "net_moment_μB_per_formula_unit": 2.0, "magnetisation_T": 0.066, "site_moments_μB": {"U1": -1.19, "U2": 1.55, "S2": -0.08}, "with_spin_orbit": {"sizes_of_spin_moments_μB": {"U": {"from": 1.09, "to": 1.42}}, "net_spin_moment_μB_per_formula_unit": 1.85}, "without_it_on_the_same_k_points": {"sizes_of_spin_moments_μB": {"U": {"from": 1.2, "to": 1.55}}, "net_spin_moment_μB_per_formula_unit": 2.0}}, "ground_state": {"method": "r²SCAN+rVV10", "program": "dft", "energy_above_hull_meV_per_atom": 83}, "notes_on_the_results": {"notes": ["By their coarse meshes of k-points, the list's energies can be several meV off.", "Spins are parallel out to 3.88 Å, and opposed in all of the U1–U2 pairs at 4.01 Å and in none of the U2–U2 pairs at 4.17 Å.", "This is the lowest state found from 16 collinear starts. The list's distances and energies, per U, are from rougher runs with fewer k-points, on the structure relaxed from parallel spins. With the full k-points, and relaxed only where that promised a gain, this state lies 1.2 meV per U below parallel spins. Relaxing this order promised next to no gain, so its structure is the one to which the parallel start relaxed. The order that is lowest in the list has no final run to set against this one, so the pattern of the opposed spins is in doubt. The list leaves out further states, from −0.7 up."]}}